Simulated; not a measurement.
{"formula": "In3Te", "space_group": "P6_3/mmc", "property": "orbital make-up of the electronic states", "method": {"name": "r²SCAN+rVV10, with Löwdin's projections of the states", "program": "our DFT code", "known_error": "In our tests on 61 crystals, our DFT code and VASP agreed within 0.05 eV on a centre and 1 point on a share nine times in ten, but another choice of orbitals often changes a share by 10 to 60% of itself, and typically moves a centre by 0.1 eV, or by 0.3 for an early metal's d and 0.7 for a metal's p."}, "notes": ["Our DFT code projects the states on free atoms' orbitals, made orthogonal by Löwdin's method, and our own script averages over energy, so counts and shares are approximate.", "A shell's centre is the mean energy of the middle 80% of its filled states, over all its element's atoms, and its marks are the means around their 10% and 90% points. Its count includes its share of the bonds, so a formally empty shell has one too.", "Energies are from the Fermi level, and states are counted down to −17 eV. A shell may have gaps between its marks, so its centre is a mean and needn't be a level. Weight in a distant band can pull a mark far out, and the centre too.", "Densities of states are of both spins, and are converged to about 5%, except beside narrow peaks and in dips. Those at the Fermi level are averaged over about 0.1 eV, so beside a steep edge they take in its tail.", "The rest of the states lies in shells that aren't named, such as most elements' outer s, or in no orbital, as between the atoms.", "These states are calculated without spin–orbit coupling, which would split In 5p and Te 5p."], "structure": {"cell": {"a": 6.65, "c": 5.987}, "sites": [["In", "6h", 0.8334, 0.6668, 0.25], ["Te", "2c", "1/3", "2/3", 0.25]], "relaxed_in": "r²SCAN+rVV10", "starting_structure": "a calculated one from the Alexandria database"}, "values": {"filled_shells": {"In 5s": {"electrons_per_atom": 1.5, "centre_eV": -4.35, "lower_mark_eV": -7.4, "upper_mark_eV": -1.2}, "In 5p": {"electrons_per_atom": 1.5, "centre_eV": null, "lower_mark_eV": null, "upper_mark_eV": -0.8}, "Te 5s": {"electrons_per_atom": 1.8, "centre_eV": -11.22, "lower_mark_eV": -12.1, "upper_mark_eV": -5.3}, "Te 5p": {"electrons_per_atom": 4.1, "centre_eV": -2.98, "lower_mark_eV": -6.3, "upper_mark_eV": -1.0}}, "states_at_the_fermi_level_per_eV_per_atom": 0.38, "mean_states_per_eV_per_atom_in_ranges_from_the_fermi_level": {"−1.5 to 0 eV": 0.4, "−0.3 to 0 eV": 0.32, "0 to 0.3 eV": 0.49, "0 to 1.5 eV": 0.49}, "shares_at_the_fermi_level_percent": {"In 5p": 57, "Te 5p": 19, "In 5s": 18, "Te 5s": 3, "the rest": 3}, "states_at_the_fermi_level_per_eV_per_atom_of_its_element": {"In 5s": 0.092, "In 5p": 0.29, "Te 5s": 0.047, "Te 5p": 0.29}}, "ground_state": {"method": "r²SCAN+rVV10", "program": "our DFT code", "energy_above_hull_meV_per_atom": 169, "magnetic_order": "none"}, "notes_on_the_results": {"notes": ["Part of In 5p lies far down, among the s bands, which pull its lower mark down to −9.8 eV, and can pull its centre too, which comes out at −4.06 eV, so neither is given as a value.", "Within 1.5 eV of the Fermi level the density of states, per eV and atom and averaged over about 0.1 eV, is highest (0.64) at +1.15 eV. Within 1.5 eV of the Fermi level it is lowest (0.27) at −0.45 eV."]}, "run_times": {"this_property": ["Our DFT code, r²SCAN+rVV10 single point with density of states (8 atoms, 6×6×6 k-mesh, 1,584-point k-mesh for the density of states): 15 s on 16 vCPUs (Intel Xeon)."]}}